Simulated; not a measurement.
{"formula": "Ca4P", "space_group": "Pm-3m", "property": "optical response and colour of a metal", "method": {"name": "r²SCAN+rVV10", "program": "dft", "known_error": "In our tests on 21 metals, its reflectance near 633 nm missed the measured one by 4 percentage points in the median, but by 19 to 28 in copper, TiN and AuAl₂, and in an earlier test by 38 in VN."}, "notes": ["The spectrum is that of independent particles, without local fields or spin–orbit coupling. The free electrons' damping isn't calculated, but taken as 0.1 eV. The transitions between bands are smeared by 0.1 eV, and their lifetimes, which would smooth peaks and dips, are left out.", "A reflectance is a flat surface's at normal incidence, and the colour is that of its mirror reflection in daylight. They and ε are means over polarisations. The film is free-standing and has that mean ε, and the sunlight is AM1.5G. The sphere is far smaller than the wavelength, and a value for a range is a mean over photon energy. The dip is the lowest clear local minimum from 390 to 750 nm, and its place is only rough.", "These are the figures of the magnetic order that is given, and can change much with that order. The plasma energy and colour can be far off if the moments are false.", "The lowest plasmon is taken as the first energy at which ε₁ rises through zero with an ε₂ under 2, or under 5 if that zero is sharp. The strongest peak of energy loss can lie far higher."], "caution": "The crystal's structure or ground state is in some doubt; see the notes after the results.", "structure": {"cell": {"a": 5.658}, "sites": [["Ca", "1a", 0, 0, 0], ["Ca", "3c", 0, 0.5, 0.5], ["P", "1b", 0.5, 0.5, 0.5]], "relaxed_in": "r²SCAN+rVV10", "starting_structure": "a calculated one from the Alexandria database"}, "values": {"unscreened_plasma_energy_of_free_electrons_eV": 1.53, "lowest_plasmon_eV": 6.74, "interband_onset_eV": null, "reflectance_percent": {"450 nm": 37, "550 nm": 33, "633 nm": 32, "650 nm": 34}, "permittivity_at_633_nm": {"ε1": 0.05, "ε2": 5.6}, "dip_in_reflectance": {"wavelength_nm": 420, "reflectance_percent": 32}, "interband_ε2": {"0.5 eV": 29, "0.75 eV": 28, "1 eV": 22, "1.25 eV": 16, "1.5 eV": 13, "2 eV": 5.7, "3 eV": 5.7, "5 eV": 4.1}, "colour_CIELAB": {"L*": 64, "a*": 2, "b*": -3, "C*": 3}, "sunlight_absorbed_by_an_opaque_piece_percent": 54, "daylight_through_a_10_nm_film_percent": 55, "absorption_of_a_small_sphere_in_water_um2_per_um3": {"400 to 700 nm": 32, "700 to 1350 nm": 12}, "mean_interband_ε2_from_800_to_2500_nm": 21}, "ground_state": {"method": "r²SCAN+rVV10", "program": "dft", "energy_above_hull_meV_per_atom": 123, "magnetic_order": "ferromagnetic", "kind_of_order_is_decided_in_this_method": false}, "notes_on_the_results": {"notes": ["The mean ε₁ first rises through zero at 0.22 eV, but with an ε₂ of 70 that is too damped to count as a plasmon. The lowest zero that is sharp, or has little loss, is the plasmon at 6.74 eV.", "Up to 8 eV, the mean ε₂ of the transitions between bands has local peaks of 6.9 at 2.6 eV, 3.9 at 5.1 eV and 3.0 at 7.1 eV. It is already over 1 at 0.3 eV, the lowest energy that is looked at, so no onset is given. A clear window, in which it stays under 1 just above the plasmon, is looked for only where the plasmon lies under 5 eV.", "Between 0.5 and 5 eV, a small sphere of it in water absorbs with its most prominent peak at 3.60 eV, where its cross-section for each volume is 77 μm² per μm³ and ε is −1.2 + 3.5i. The sphere's plasmon needs ε₁ near −3.5 and a small ε₂.", "The remaining notes are on the crystal's structure and ground state.", "The magnetic order is undecided, since a rougher run with opposed spins, which are slight within the atomic spheres, ended near or below parallel spins and wasn't followed up. DFT often gives a metal weak moments that the real one lacks, so this one's may not be real."]}, "run_times": {"this_property": ["r²SCAN+rVV10 single point with independent-particle optics (5 atoms, 500 k-points, 93 bands, k·p interpolation between the k-points, spin-polarised): 47 s on 4 vCPUs (AMD EPYC)."]}}